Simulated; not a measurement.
{"formula": "AgCo3(HPO4)2(PO4)", "space_group": "C2/c", "property": "orbital make-up of the electronic states", "method": {"name": "r²SCAN+U (U = 2.3 eV on Co), with Löwdin's projections of the states", "program": "our DFT code", "known_error": "In our tests on eleven compounds of Cr to Ni, VASP's U, which acts on other orbitals than our DFT code's, gave the d states 1 to 9 points more of the valence edge, in one made the lowest empty state another band's, and moved the d states' centre up by up to 0.4 eV and the anion's p down by up to 0.6 in the five where those were compared, while another choice of orbitals often changes a share by 10 to 60% of itself."}, "notes": ["Our DFT code projects the states on free atoms' orbitals, made orthogonal by Löwdin's method, and our own script averages over energy, so counts and shares are approximate.", "A shell's centre is the mean energy of the middle 80% of its filled states, over all its element's atoms, and its marks are the means around their 10% and 90% points. Its count includes its share of the bonds, so a formally empty shell has one too.", "Energies are from the valence-band top, and states are counted down to −12 eV. A shell may have gaps between its marks, so its centre is a mean and needn't be a level. Weight in a distant band can pull a mark far out, and the centre too.", "The U lowers the filled states of the shell that it acts on and raises the empty ones, so these figures depend on its size.", "The shares of the highest filled and the lowest empty state are means over any states that are degenerate with them. Those within 0.3 eV can differ, since a flatter band nearby can outweigh that state.", "The rest of the states lies in shells that aren't named, such as most elements' outer s, or in no orbital, as between the atoms. Most metals' empty p shells aren't projected on, so their neighbours' counts and shares take in part of that weight.", "The remaining notes are on the crystal's structure and ground state.", "In our tests on oxides, the gap in r²SCAN with a U missed measured ones by 0.5 eV on average, and was about as often too wide as too narrow.", "r²SCAN+U can choose the wrong magnetic order, or give one to a crystal that really has none."], "caution": "Some of these results are doubtful; see the notes after them.", "structure": {"cell": {"a": 11.969, "b": 12.201, "c": 6.513, "beta": 114.28}, "sites": [["Ag", "4e", 0, 0.0415, 0.25], ["Co", "4e", 0, 0.7221, 0.25], ["Co", "8f", 0.2118, 0.1634, 0.6217], ["H", "8f", 0.1171, 0.4905, 0.8107], ["P", "4e", 0, 0.3191, 0.25], ["P", "8f", 0.2195, 0.1122, 0.1107], ["O", "8f", 0.0354, 0.2451, 0.4625], ["O", "8f", 0.1076, 0.3934, 0.2678], ["O", "8f", 0.1405, 0.4072, 0.8438], ["O", "8f", 0.1564, 0.1727, 0.8867], ["O", "8f", 0.161, 0, 0.1028], ["O", "8f", 0.2162, 0.1802, 0.3046]], "relaxed_in": "r²SCAN+U (U = 2.3 eV on Co)", "starting_structure": "a measured one from the Crystallography Open Database"}, "values": {"filled_shells": {"Ag 4d": {"electrons_per_atom": 9.9, "centre_eV": -1.4, "lower_mark_eV": -3.2, "upper_mark_eV": -0.4}, "Co 3d": {"electrons_per_atom": 7.2, "centre_eV": -2.64, "lower_mark_eV": -5.5, "upper_mark_eV": -0.5}, "H 1s": {"electrons_per_atom": 0.4, "centre_eV": -8.71, "lower_mark_eV": -10.0, "upper_mark_eV": -5.3}, "P 3p": {"electrons_per_atom": 1.1, "centre_eV": -6.21, "lower_mark_eV": -8.1, "upper_mark_eV": -3.1}, "O 2p": {"electrons_per_atom": 5.1, "centre_eV": -4.05, "lower_mark_eV": -7.8, "upper_mark_eV": -1.2}}, "shares_within_0.3_eV_of_the_valence_band_top_percent": {"Co 3d": 36, "O 2p": 35, "Ag 4d": 27, "P 3p": 1, "the rest": 2}, "shares_within_0.3_eV_of_the_conduction_band_bottom_percent": {"Co 3d": 92, "O 2p": 3, "the rest": 5}, "shares_of_the_highest_filled_state_percent": {"O 2p": 36, "Co 3d": 33, "Ag 4d": 29, "the rest": 1}, "shares_of_the_lowest_empty_state_percent": {"Co 3d": 95, "O 2p": 2, "the rest": 3}, "other_spins_edge_below_the_valence_band_top_eV": 0.02, "other_spins_edge_above_the_conduction_band_bottom_eV": 0.12, "top_and_bottom_have_opposite_spins": false}, "ground_state": {"method": "r²SCAN+U", "program": "our DFT code", "energy_above_hull_meV_per_atom": 0, "magnetic_order": "ferrimagnetic", "kind_of_order_is_decided_in_this_method": false}, "notes_on_the_results": {"notes": ["What a shell has below the lowest energy that is counted, as in the 2s bands of N, O and F, is left out, so its count can be short. That limit may run through a band here, so the marks and centres of H 1s may depend on it.", "The remaining notes are on the crystal's structure and ground state.", "The magnetic order is undecided, since the lowest states are too close to rank with confidence.", "The electrons with a U may settle in several states, and this is the lowest that a search found in this cell."]}, "run_times": {"this_property": ["Our DFT code, r²SCAN+U single point with density of states (42 atoms, 45 k-points, 490-point k-mesh for the density of states, spin-polarised): 5.7 min on 16 vCPUs (AMD EPYC)."]}}